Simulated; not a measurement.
{"film": "amorphous In–Zn oxide (In:Zn = 1:5)", "defect": "one added H", "method": "Plane-wave PAW DFT in VASP 6.6.1, with the potentials In_d, Ga_d_GW, Zn, O and H, at 450 eV, in a periodic amorphous cell of about 72 metal atoms, made self-consistent at the one k-point (¼, ¼, ¼). Each run begins with a rough one in PBEsol, which in a charged cell gives a BRMIX warning, as it starts from neutral atoms. Every run is a single point at a structure that r²SCAN relaxed in our DFT code, in a cell that a learned potential had quenched. A defect's structure is a minimum from a search about one site. It needn't be the lowest there, nor its charge the stable one. The cell has one defect for about 100 O, and a uniform background cancels any charge. Its O are matched to the perfect film's by the least movement, which also names any vacant site, and a distance from the defect is from the nearest of that site and its H. r²SCAN and LAK are meta-GGAs, and HSE06 is a screened hybrid. A shift is a core electron's binding energy, as XPS sees it, less its element's mean in the perfect cell. An initial-state shift has no hole, and is that of the depth of r²SCAN's 1s level, for the metals too. A shift with the hole comes from the cost in total energy of taking an electron from one atom's O 1s, In 3d, Ga 2p or Zn 2p shell and out of the cell, while the valence electrons relax, without spin, and the atoms and the other core electrons are held. That cost less the 1s level's depth is set against its mean over eight O, or two atoms of that metal, drawn at random from the perfect cell, and the difference is added to the initial-state shift. A defect's cell is aligned with the perfect one on the levels of the half of the atoms that lie furthest from the defect. The atoms described are any hydroxyl's O, the nearest metal to any H on metal and, where electrons are trapped, the nearby metal or pair of metals whose spheres gain most s electrons in r²SCAN. Beside an H, those must also match the metals that hold the electrons in our DFT code. If that leaves no O or no metal, the most changed one is added, which is that within 4 Å whose 1s level the defect moves most, up or down. In, Ga and Zn count as bonded to O within 2.65, 2.35 and 2.5 Å, and to H within 2.45, 2.2 and 2.25, and H to O within 1.3.", "film's_making": "The film is modelled by 6 cubic, periodic and stoichiometric cells of 150 atoms, with no surface and no hydrogen of their own. A learned potential cooled each from a melt, at 30 K/ps from 1,900 to 700 K, at no pressure. Most compositions were cooled more slowly, but those like this one then tend to crystallise. 2 more of this film's cells were dropped for beginning to crystallise. r²SCAN relaxed the cells to zero pressure, though a cube keeps a shear stress of about 1 GPa, and aged them: it put a vacancy (neutral, and +2) or a proton at each O, or a hydride beside each metal atom, relaxed, undid that and relaxed again, and kept any form that was over 0.04 eV lower with no O–O or metal–metal bond. A wider search can still find lower ones. A sputtered or ALD film isn't made so, and its structure may differ.", "known_errors": "An initial-state shift can have the wrong sign beside a defect: in our first 450 or so defects, r²SCAN's hole added 0.4 to 1.0 eV at a hydroxyl, and took 0.3 to 1.0 eV from a metal with trapped electrons, 0.2 ± 0.1 from a hydride's metal and 0.1 ± 0.2 from an O beside a vacancy. Beside a charged defect that was alone, with no free carriers, the shifts would be roughly 0.2 eV higher for each positive charge and lower for each negative one, which can be 100% of them, and that isn't added. The few drawn atoms leave the zero of the shifts with a hole unsure by about 0.04 eV, or 8% of a shift of 0.5 eV. In five defects' cells, a cutoff of 600 eV or four k-points moved r²SCAN's shifts by at most 0.01 eV, or 2% of their mean size. Between gases, such shifts were within about 5% of those of PySCF with all electrons, though each metal had only two or three gases. No larger cell was tried, and no second code has repeated a film.", "lab_check": "Against hydroxyls' measured O 1s shifts in eight crystalline hydroxides and oxyhydroxides, r²SCAN's were 14% (0.16 eV) off on average, mostly too small, which passes our bar of 25%. LAK's and HSE06's were 12% off. In amorphous InGaZnO₄, ZnGa₂O₄ and ZnAl₂O₄, seven separations of O 1s from a metal's line, less the same in that metal's own oxide, were 92% (0.23 eV) off in r²SCAN, which misses that bar, though the sources themselves scatter by 0.1 to 0.3 eV. The shifts of metal–metal bonds in GaSe and InSe had the right sign and were 33% too small, but are too few for a test. No shift at a vacancy or a hydride was checked.", "series": "XPS shifts: added H atoms in amorphous In–Zn oxide (In:Zn = 1:5)", "cell": {"name": "cell 1, site 141", "atoms_with_no_defect": "In12 Zn60 O78", "side_Å": 12.31, "film's_density_g/cm³": 5.92}, "charge": "−1", "hydrogen_is": "H on metal", "atoms_within_4_Å_of_the_defect_or_described_below,_by_their_numbers_in_this_cell,_xyz_in_Å": "H 150: 0.00 0.00 0.00; Zn 19: 0.52 -0.75 -1.38; Zn 25: -1.57 0.42 0.38; O 141: 1.37 -1.10 1.46; O 96: -0.75 0.35 -2.47; O 95: -1.16 2.39 0.08; In 10: 1.59 0.91 1.96; O 110: -1.61 -0.09 2.31; In 2: -0.35 -1.90 2.26; Zn 66: -0.61 2.25 -1.89; O 115: -1.89 -2.34 0.69; O 102: 2.47 1.89 0.30; O 91: 2.52 -0.82 -1.73; O 132: 0.52 -2.73 -1.64; O 86: -3.24 0.00 -0.54; O 127: 0.30 2.39 2.61; Zn 21: 3.49 0.37 -0.54; Zn 16: -0.22 3.71 1.21; In 5: -1.38 -3.52 -0.98; O 117: 1.13 2.89 -2.40; In 11: -2.88 -0.11 -2.68; Zn 55: -1.55 1.66 3.25", "about_this_form": ["This form came from a search for H on metal, which usually isn't the lowest at this charge: in r²SCAN a hydroxyl beside a metal–metal bond is often lower."], "atoms": [{"line": "O 1s of atom 96", "is": "the most changed O within 4 Å", "neighbours_(and_how_many_O_each_metal_has)": "Zn at 2.00 Å (4 O), Zn at 2.00 Å (3 O), Zn at 2.03 Å (4 O), In at 2.19 Å (6 O)", "from_the_defect_Å": 2.61, "in_the_perfect_film": "Zn at 1.90 Å (4 O), Zn at 2.02 Å (4 O), Zn at 2.04 Å (4 O), In at 2.23 Å (6 O)", "moved_from_there_Å": 0.92, "initial-state_shift_in_r²SCAN_eV": -0.14, "of_which_the_change_from_the_perfect_film_eV": -0.32, "shift_with_the_hole_eV": {"r²SCAN": -0.26, "LAK": -0.25, "HSE06": -0.26}}, {"line": "Zn 2p of atom 19", "is": "the nearest metal to an H on metal", "neighbours": "O at 1.99, 2.00 and 2.04 Å; H at 1.66 Å; nearest metal Zn at 2.97 Å", "from_the_defect_Å": 1.66, "in_the_perfect_film": "O at 1.90, 2.01, 2.02 and 2.11 Å; nearest metal Zn at 2.79 Å", "moved_from_there_Å": 0.37, "initial-state_shift_in_r²SCAN_eV": 0.53, "of_which_the_change_from_the_perfect_film_eV": 0.35, "shift_with_the_hole_eV": {"r²SCAN": 0.3, "LAK": 0.32, "HSE06": 0.3}}], "other_atoms_within_4_Å": {"columns": "the atom (and its neighbours), its distance from the defect in Å, its initial-state shift in r²SCAN, and the change in that from the perfect film, in eV", "rows": ["Zn 25 (3 O and 1 H, was 4 O) 1.67 0.39 0.28", "O 141 (In3) 2.28 0.08 -0.24", "O 95 (Zn4) 2.66 -0.05 0.06", "In 10 (5 O) 2.68 0.13 0.00", "O 110 (InZn3) 2.82 0.17 -0.10", "In 2 (5 O) 2.97 0.17 0.04", "Zn 66 (4 O) 3.00 -0.47 -0.06", "O 115 (In2Zn2) 3.08 -0.09 0.01", "O 102 (InZn3) 3.13 0.14 0.00", "O 91 (InZn3) 3.17 0.33 0.13", "O 132 (In2Zn2) 3.23 0.16 0.15", "O 86 (In2Zn2) 3.29 -0.01 0.22", "O 127 (InZn3) 3.55 0.11 0.02", "Zn 21 (4 O) 3.55 0.30 0.10", "Zn 16 (4 O) 3.90 0.11 0.07", "In 5 (5 O) 3.91 -0.08 0.08", "O 117 (Zn3) 3.93 -0.81 -0.07", "In 11 (6 O) 3.94 -0.07 -0.14", "Zn 55 (5 O) 3.96 -0.05 -0.04"]}, "initial-state_shifts_in_r²SCAN_of_the_cell's_78_O": {"mean_change_from_the_perfect_film_of_the_11_within_4_Å_eV": -0.01, "greatest_eV": {"here": 0.99, "at_the_same_sites_in_the_perfect_film": 1.0}, "number_over_+0.8_eV": {"here": 1, "at_the_same_sites_in_the_perfect_film": 1}}, "rough_addition_to_the_shifts_beside_the_defect_if_it_were_alone,_with_no_background_or_free_carriers,_as_a_point_charge_in_the_film's_calculated_static_permittivity_eV": -0.23, "mean_seconds_for_one_hole_on_16_vCPUs,_with_the_last_two_starting_from_r²SCAN's_orbitals": {"the start in PBEsol": 198, "r²SCAN": 292, "LAK": 558, "HSE06": 2115}, "run_times": ["r²SCAN ground state, with core levels and field gradients, in VASP, 2 runs (150 to 151 atoms): 339 to 479 s each on 16 vCPUs (AMD EPYC).", "single points with a core hole in r²SCAN, then LAK, then HSE06, in VASP, 2 runs (151 atoms): 2,861 to 3,467 s each on 16 vCPUs (AMD EPYC, Intel Xeon).", "LAK ground state, with core levels and field gradients, in VASP (151 atoms): 751 s on 16 vCPUs (AMD EPYC).", "HSE06 ground state, with core levels and field gradients, in VASP (151 atoms): 2,201 s on 16 vCPUs (AMD EPYC)."]}